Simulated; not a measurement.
{"fragment": "OH", "formula": "HO", "covered_by": "CO*, 12 in the cell, or 10.7 a nm²", "face": "Mo(110)", "about": "Part of a network of reactions for the thermal atomic layer deposition of Mo on itself. The slab was cut from the crystal at rev-vdW-DF2's lattice (a = 3.149 Å), and is 6.7 Å thick, with its lowest 50% of atoms held. In rev-vdW-DF2's tests of this slab with Cl, CO and an adatom, a finer k-mesh than the energies' moved an energy of adsorption by up to 0.03 eV (1.5%), a wider cell (where the site was the same) by 0.02 eV (0.8%), and more held layers by 0.02 eV (0.9%), where the percentages are of those energies' mean size. ", "method": "Plane-wave PAW DFT in our DFT code. rev-vdW-DF2 made the structures and vibrations, from starts that learned potentials proposed, and r²SCAN+rVV10, optB88-vdW and RPBE are single points on those structures. optB88-vdW is close kin to rev-vdW-DF2, so their agreement shows little. RPBE has no dispersion, so it binds large fragments too weakly, to the slab and to each other. A star marks what is adsorbed. Energies are electronic, with no zero-point energy unless they say so. PET-MAD ran with D3 dispersion. The slab is Mo64, with its lowest 32 atoms held, in a cell of 1.12 nm² by 22.5 Å, with a dipole correction. Its k-mesh is 2×2 shifted for structures and 3×3 for energies, which are extrapolated from a Gaussian smearing of 0.2 eV. Each energy had a search for lower electronic states. rev-vdW-DF2's also tested for a magnet, and the other methods have spin only where it found one. In a bond or a structure the slab's atoms are marked (s) and the layer's (l), and z is from the slab's highest atom under the layer alone. Atoms count as bonded within 1.22 times the sum of their covalent radii plus 0.1 Å, and hollows of different stacking aren't told apart. Wavenumbers are with the slab held still, so by the reduced mass the stretch of a bond to one of its atoms is too low, by up to about half where that atom is much the lighter. The layer is held still too, so the stretch of a heavy atom's bond to one of its light atoms can be several times too low. The layer's copies are spectators, and whatever the equation names is added to them. Every structure has that same count, which stay whole on the slab but are arranged anew, and its energy is taken against the layer alone, as its own search arranged it, which needn't be the lowest way. What is added can squeeze the spectators into the rest of a small cell, which can cost more than on a wide face at this coverage. Only a metal atom that is added, bare or in a complex, may bond to spectators, and not if one of its ligands is their like. Any other bond to one counts as another species, and so as another step. Whether such a layer would form, or last at a process's temperature, isn't tested here.", "the_layer_alone_in_rev-vdW-DF2": {"copies_by_their_bonds": {"C to 1 Mo": 8, "C to 3 Mo": 4}}, "known_errors": ["Against 9 binding energies of H, O and small molecules on Ru, Rh and Ir, derived from measurements, the mean absolute error was 0.33 eV (29% of the mean size) in rev-vdW-DF2, 0.49 (43%) in r²SCAN+rVV10, 0.33 (29%) in optB88-vdW and 0.29 (25%) in RPBE. In rev-vdW-DF2, all of them were too strong. RPBE's error is mostly that of NH₃ and two alkanes, which it binds too weakly or not at all. In rev-vdW-DF2, 7 differences between them of over 0.2 eV (0.61 on average) were 25% off, and 100% had the right sign. So rev-vdW-DF2 missed our pass mark (0.2 eV and 25%, with differences under 50% off and 85% right in sign). Trends between faces are barely tested. No measured case had a halogen, a precursor or a large ligand, or was on Mo or a compound.", "That check is of clean faces. Among spectators only two values were checked, water's binding among O on Ru and CO's barrier to burning among O on Rh (with 0.44 of a layer, against the measured 0.5), and the mean absolute error was 0.18 eV (20% of the mean size) in rev-vdW-DF2, 0.33 (37%) in r²SCAN+rVV10, 0.18 (21%) in optB88-vdW and 0.27 (30%) in RPBE. These are too few for a pass.", "A lower arrangement may exist. A fragment that is no step's reactant has seldom had such a start.", "Of 161 random states and tops on covered faces, a search twice as long from another seed found one lower by over 0.1 eV for 29 (18%), by 1.12 eV at most, and only a higher one for 25. It found one for 1 of the 2 that had none.", "In 14 random cases with no spin in the narrower cells, VASP's r²SCAN+rVV10 gave the saddles' heights over their two ends within 0.008 eV of this program's on average (1.0% of their mean size), and 0.04 eV at worst."], "search": "The learned potential PET-MAD relaxed 72 starts, and then 32 changes to the lowest. Another learned potential relaxed the lowest again. DFT relaxed 5 of the proposed structures.", "reaction": "H2O(g) → OH* + 0.5 H2(g)", "its_energy_eV": {"covered": {"rev-vdW-DF2": -0.91, "r²SCAN+rVV10": -1.08, "optB88-vdW": -0.87, "RPBE": -0.04, "range": "1.04 eV, 143% of their mean size (0.21 eV without RPBE)", "signs": "agree"}, "clean": {"rev-vdW-DF2": -1.41, "r²SCAN+rVV10": -1.56, "optB88-vdW": -1.47, "RPBE": -0.88}}, "rise_from_the_clean_face_eV": {"rev-vdW-DF2": 0.51, "r²SCAN+rVV10": 0.48, "optB88-vdW": 0.59, "RPBE": 0.84, "range": "0.36 eV, 60% of their mean size (0.11 eV without RPBE)", "signs": "agree"}, "in_rev-vdW-DF2": {"bonded": "O to 3 Mo", "bonded_on_the_clean_face": "O to 3 Mo", "bonds_to_the_slab_Å": {"O1–Mo(s)": [2.11, 2.2, 2.2]}, "own_bonds_Å": {"O1–H2": 0.98}, "bader_charge_e": -0.56, "bader_charges_e": {"O1": -1.17, "H2": 0.61}, "work_function_eV": {"the_layer_alone": 6.63, "with_it": 6.5}, "wavenumbers_cm-1": "273 353 471 657 692 3509", "to_the_nearest_spectators_Å": ["O1–C(l) 2.75", "O1–C(l) 2.87", "O1–C(l) 3.16"], "structure_Å": "O1 0.00 0.00 1.36; H2 -0.07 0.11 2.34; Mo(s) -0.26 -1.72 0.01; Mo(s) -1.26 0.88 -0.09; Mo(s) 1.49 0.74 -0.07; C(l) 1.84 -1.97 1.89; C(l) -1.20 2.59 1.69; C(l) -1.04 -2.98 1.50"}, "run_times": ["a search for a fragment's layers with the learned potential PET-MAD (104 atoms): 2,762 s on 16 vCPUs (AMD EPYC).", "anneals by molecular dynamics, and relaxations with a learned potential, and not DFT (88 atoms): 91 s on one shared H100.", "relaxations with a learned potential, and not DFT, 2 runs (88 to 90 atoms): 1 s each on one shared H100.", "rev-vdW-DF2 relaxation of a slab in our DFT code, 9 runs (88 to 90 atoms): 81 to 679 s each on 16 vCPUs (AMD EPYC, Intel Xeon).", "rev-vdW-DF2 single point on a slab in our DFT code, with a search for lower electronic states, 3 runs (88 to 90 atoms): 35 to 277 s each on 16 vCPUs (AMD EPYC, Intel Xeon).", "a search for a fragment's poses with the learned potential PET-MAD (66 atoms): 62 s on 16 vCPUs (AMD EPYC).", "a search for a fragment's poses among spectators with the learned potential PET-MAD (90 atoms): 491 s on 16 vCPUs (Intel Xeon).", "r²SCAN+rVV10 single point on a slab in our DFT code, with a search for lower electronic states, 2 runs (88 to 90 atoms): 129 to 487 s each on 16 vCPUs (AMD EPYC, Intel Xeon).", "optB88-vdW single point on a slab in our DFT code, with a search for lower electronic states, 2 runs (88 to 90 atoms): 55 to 56 s each on 16 vCPUs (AMD EPYC).", "RPBE single point on a slab in our DFT code, with a search for lower electronic states, 2 runs (88 to 90 atoms): 42 to 67 s each on 16 vCPUs (AMD EPYC, Intel Xeon).", "rev-vdW-DF2 force constants of an adsorbate by finite differences in our DFT code (90 atoms): 476 s on 16 vCPUs (Intel Xeon)."]}